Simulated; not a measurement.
{"formula": "NbRu", "space_group": "P4/mmm", "property": "surface energy and work function", "of": {"face": "(0 0 1)", "terminations": ["Ru, with Nb at 1.70 Å beneath it as cut", "Nb, with Ru at 1.70 Å beneath it as cut"]}, "method": {"name": "r²SCAN on a slab", "program": "dft", "known_error": "In our r²SCAN tests, work functions were 0.2 eV too low on average and up to 0.7 (37 faces of 16 crystals), and five elements' mean surface energies within 21% of measurement; compounds' are untested."}, "notes": ["The surface stress is rough: in our test on one face of a metal, it went from 0.8 to 1.9 N/m with the mesh and the thickness.", "The cut breaks 43.0 Nb–Ru (2.74 Å) and 10.7 Nb–Nb (3.39 Å) bonds per nm², for the two new faces together.", "The slab's two sides differ, so its energy and stress are their means, and any pair of numbers is in the order of the terminations.", "The slab is bare and stoichiometric. A learned potential (PET-OMat) chose its cut and starting positions, from which r²SCAN relaxed it, with its middle held. A reconstruction may have been missed, and no other thickness was tried.", "The remaining notes are on the crystal's structure and ground state.", "A real form can lie above another if it is made at high pressure or temperature. DFT can also misrank two forms, as r²SCAN puts rutile above anatase, and hcp Co above bcc."], "caution": "Some of these results are doubtful; see the notes after them.", "structure": {"cell": {"a": 3.051, "c": 3.39}, "sites": [["Nb", "1a", 0, 0, 0], ["Ru", "1d", 0.5, 0.5, 0.5]], "relaxed_in": "r²SCAN", "starting_structure": "a calculated one from the Materials Project", "slab": {"atoms": 10, "thickness_A": 16.9, "surface_cell": {"a": 3.05, "b": 3.05, "gamma": 90.0}}}, "values": {"mean_surface_energy_J_per_m2": 2.74, "work_function_eV": [4.22, 4.5], "mean_tensile_surface_stress_averaged_over_directions_N_per_m": 0.4, "outer_atoms_move_out_from_slab_middle_A": [{"Ru": -0.34}, {"Nb": -0.09}]}, "ground_state": {"method": "r²SCAN", "program": "dft", "energy_above_hull_meV_per_atom": 80, "magnetic_order": "none"}, "notes_on_the_results": {"notes": ["The final run, on a finer mesh than the relaxation's, leaves forces of up to 0.10 eV/Å, so the moves are rough.", "Another cut of this face gives 2.45 J/m².", "The remaining notes are on the crystal's structure and ground state.", "The crystal lies 80 meV per atom above another structure of this formula, one built by analogy with a form of Nb₅VRu₆, in space group Immm."]}, "run_times": {"this_property": ["The learned potential PET-OMat, screening and relaxations of candidate slabs, 3 runs (at most 112 atoms): from 27 s (1 face) to 70 s (12 faces) on 16 vCPUs (Intel Xeon), summing to 2.1 min.", "r²SCAN relaxation in a fixed cell, 5 runs (cell with vacuum): from 19 s (10 atoms, 144 k-points, 4 steps) to 1.8 min (14 atoms, 96 k-points, 10 steps) on 16 vCPUs, summing to 6.2 min.", "r²SCAN single point, 3 runs (cell with vacuum): from 11 s (20 atoms, 169 k-points) to 35 s (20 atoms, 144 k-points) on 16 vCPUs (AMD EPYC), summing to 75 s.", "r²SCAN single point, 7 runs: from 5 s (2 atoms, 6,480 k-points) to 60 s (10 atoms, 288 k-points, cell with vacuum) on 4 vCPUs (AMD EPYC), summing to 2.3 min.", "Together these used 2.7 vCPU-hours.", "These runs were for 5 cuts of its faces together."]}}